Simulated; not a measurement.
{"material": "β-Al₁.₅In₀.₅O₃/β-Al₁.₅In₀.₂₅Ga₀.₂₅O₃ on β-Ga₂O₃(010)", "family": "junctions of β-Ga₂O₃'s alloys", "design": {"substrate": "beta-Ga2O3", "face": "010", "first": "beta-Al1.5In0.5O3", "second": "beta-Al1.5In0.25Ga0.25O3"}, "junction": "β-Al₁.₅In₀.₅O₃/β-Al₁.₅In₀.₂₅Ga₀.₂₅O₃ on β-Ga₂O₃(010)", "structure": "β-gallia", "substrate": "β-Ga₂O₃", "face": "(010)", "method": {"program": "dft", "version": "0.2.0 for most permittivities and relaxations of superlattices", "settings": "PAW at 520 eV. Each layer is relaxed in r²SCAN as a strained bulk crystal. Its band edges are those of a dielectric-dependent hybrid, which is PBE0 with its share of exact exchange set once to the inverse of the layer's electronic permittivity in r²SCAN. r²SCAN adds the shifts from a finer k-mesh and from spin–orbit coupling. The potentials at the atoms of an r²SCAN superlattice line up the two layers, whose middles are held while the interfaces relax, and the barriers are the mean of its two interfaces'."}, "check_against_measurements": {"summary": "The barrier for electrons was compared with 10 measured junctions of β-(Al,Ga)₂O₃ on β-Ga₂O₃ (Bhuiyan et al., 2020, 2021 and 2023; Wakabayashi et al., 2018), each a valence offset from photoemission plus measured gaps, with up to 52% Al, which was rounded to eighths. Its mean error was 0.07 eV in a value and 0.12 eV in a change between two junctions, but nine of the ten come from one laboratory and are uncertain by 0.15 to 0.2 eV, and four are on (100), which isn't offered here since its calculated value depends by up to 0.2 eV on where the alloy's cell is cut. The barrier for holes, on which the type of alignment rests, failed its check, and the face's effect, alloys with In or more Al, other substrates and the gaps are unchecked.", "properties": {"barrier for electrons": {"bar": "met", "least_change_taken_as_resolved": "0.2 eV"}}, "failed": {"barrier for holes": "an error in a change of 0.133 eV, against a bar of 0.06 and 0.125 for predicting no change"}}, "warnings": "An alloy is one small ordered cell, the interfaces are undoped, and the atoms don't vibrate. Whether a layer could be grown, or would relax its strain, separate or take another structure, is untested.", "definitions": "The barrier for electrons is the second layer's conduction edge less the first's, and that for holes is the first's valence edge less the second's. Of the four methods, the last is the result, and the only one that the check against measurements speaks of. The substrate only sets the lattice in the plane. Strain is positive under tension, against a lattice that in an alloy is interpolated linearly between calculated ones.", "barriers_from_the_first_layer_into_the_second_eV": {"r²SCAN": {"electrons": 0.119, "holes": -0.058}, "HSE06": {"electrons": 0.145, "holes": -0.058}, "dielectric-dependent hybrid": {"electrons": 0.154, "holes": -0.056}, "that hybrid with spin–orbit coupling": {"electrons": 0.154, "holes": -0.057}}, "calculated_alignment": "between straddling and staggered, as one barrier is under 0.1 eV", "layers": [{"material": "β-Al₁.₅In₀.₅O₃", "is_an_ordered_model_of_an_alloy": true, "strains_along_the_cell_vectors_in_the_plane_percent": [0.64, -0.24], "principal_strains_in_the_plane_percent": [-0.8, 0.88], "strain_along_the_growth_percent": 0.58, "mean_bonds_A": {"In–O": 2.139, "Al–O": 1.971, "Al–O in tetrahedra": 1.776}, "electronic_permittivity_r2scan": 3.22, "share_of_exact_exchange": 0.311, "orbitals_of_the_edges_r2scan": {"valence": {"O 2p": 0.969, "Al 3p": 0.02}, "conduction": {"O 2s": 0.283, "O 2p": 0.092, "In 5s": 0.316, "In 5p": 0.021, "Al 3s": 0.28, "Al 3p": 0.008}}, "gap_eV": {"r²SCAN": 3.667, "HSE06": 4.723, "dielectric-dependent hybrid": 6.077, "that hybrid with spin–orbit coupling": 6.079}, "structure_before_relaxing_A": {"symbols": ["O", "O", "O", "O", "O", "O", "O", "O", "O", "O", "O", "O", "In", "In", "Al", "Al", "Al", "Al", "Al", "Al"], "cell": [[5.809, 0.0, 0.0], [-2.925066, 11.899769, 0.0], [0.0, 0.0, 3.034343]], "positions": [[0.156354, 1.963462, 0.0], [2.764431, 2.05866, 0.0], [0.04208, 5.902285, 0.0], [2.841854, 5.997484, 0.0], [0.119503, 9.841109, 0.0], [2.72758, 9.936307, 0.0], [4.304387, 0.047599, 1.517172], [1.582036, 3.891225, 1.517172], [4.190113, 3.986423, 1.517172], [-1.306179, 7.913346, 1.517172], [1.301898, 8.008545, 1.517172], [-1.420453, 11.85217, 1.517172], [2.990452, 4.045922, 0.0], [-0.106518, 7.853848, 0.0], [1.356015, 1.903963, 1.517172], [1.527919, 9.995806, 1.517172], [4.354899, 1.070979, 0.0], [-1.470965, 10.82879, 0.0], [-0.008432, 4.878905, 1.517172], [2.892366, 7.020864, 1.517172]]}, "structure_after_relaxing_A": {"symbols": ["O", "O", "O", "O", "O", "O", "O", "O", "O", "O", "O", "O", "In", "In", "Al", "Al", "Al", "Al", "Al", "Al"], "cell": [[5.809, 0.0, 0.0], [-2.925066, 11.899769, 0.0], [0.0, 0.0, 3.052527]], "positions": [[0.15338, 1.749455, 0.0], [2.728299, 1.857822, 0.0], [0.085904, 5.69569, 0.0], [2.79803, 6.204079, 0.0], [0.155635, 10.041948, 0.0], [2.730554, 10.150314, 0.0], [4.316944, 0.107835, 1.526264], [1.409403, 3.697843, 1.526264], [4.307347, 3.949836, 1.526264], [-1.423413, 7.949934, 1.526264], [1.474531, 8.201926, 1.526264], [-1.433009, 11.791934, 1.526264], [2.915668, 4.030594, 0.0], [-0.031733, 7.869175, 0.0], [1.305074, 1.728429, 1.526264], [1.57886, 10.17134, 1.526264], [4.338338, 1.009316, 0.0], [-1.454404, 10.890453, 0.0], [0.005141, 4.781101, 1.526264], [2.878793, 7.118669, 1.526264]]}}, {"material": "β-Al₁.₅In₀.₂₅Ga₀.₂₅O₃", "is_an_ordered_model_of_an_alloy": true, "strains_along_the_cell_vectors_in_the_plane_percent": [1.57, 1.26], "principal_strains_in_the_plane_percent": [1.03, 1.67], "strain_along_the_growth_percent": -0.57, "mean_bonds_A": {"In–O": 2.14, "Al–O": 1.959, "Al–O in tetrahedra": 1.788, "Ga–O in tetrahedra": 1.832}, "electronic_permittivity_r2scan": 3.22, "share_of_exact_exchange": 0.311, "orbitals_of_the_edges_r2scan": {"valence": {"O 2p": 0.979, "Al 3p": 0.013}, "conduction": {"O 2s": 0.271, "O 2p": 0.119, "In 5s": 0.227, "Al 3s": 0.195, "Al 3p": 0.02, "Ga 4s": 0.154, "Ga 4p": 0.01}}, "gap_eV": {"r²SCAN": 3.729, "HSE06": 4.81, "dielectric-dependent hybrid": 6.175, "that hybrid with spin–orbit coupling": 6.176}, "structure_before_relaxing_A": {"symbols": ["O", "O", "O", "O", "O", "O", "O", "O", "O", "O", "O", "O", "In", "Al", "Al", "Al", "Al", "Al", "Ga", "Al"], "cell": [[5.809, 0.0, 0.0], [-2.925066, 11.899769, 0.0], [0.0, 0.0, 2.964996]], "positions": [[0.156354, 1.963462, 0.0], [2.764431, 2.05866, 0.0], [0.04208, 5.902285, 0.0], [2.841854, 5.997484, 0.0], [0.119503, 9.841109, 0.0], [2.72758, 9.936307, 0.0], [4.304387, 0.047599, 1.482498], [1.582036, 3.891225, 1.482498], [4.190113, 3.986423, 1.482498], [-1.306179, 7.913346, 1.482498], [1.301898, 8.008545, 1.482498], [-1.420453, 11.85217, 1.482498], [2.990452, 4.045922, 0.0], [-0.106518, 7.853848, 0.0], [1.356015, 1.903963, 1.482498], [1.527919, 9.995806, 1.482498], [4.354899, 1.070979, 0.0], [-1.470965, 10.82879, 0.0], [-0.008432, 4.878905, 1.482498], [2.892366, 7.020864, 1.482498]]}, "structure_after_relaxing_A": {"symbols": ["O", "O", "O", "O", "O", "O", "O", "O", "O", "O", "O", "O", "In", "Al", "Al", "Al", "Al", "Al", "Ga", "Al"], "cell": [[5.809, 0.0, 0.0], [-2.925066, 11.899769, 0.0], [0.0, 0.0, 2.971924]], "positions": [[0.13476, 1.704797, -0.0], [2.718305, 1.854453, 0.0], [0.120768, 6.057026, 0.0], [2.886098, 6.268058, 0.0], [0.092887, 9.857814, -0.0], [2.696955, 10.00738, 0.0], [4.272882, 0.004858, 1.485962], [1.425205, 3.748641, 1.485962], [4.359818, 3.965542, 1.485962], [-1.239926, 7.943781, 1.485962], [1.340936, 8.121024, 1.485962], [-1.448639, 11.724674, 1.485962], [2.936573, 4.087418, 0.0], [-0.048732, 7.940685, -0.0], [1.30665, 1.702441, 1.485962], [1.496488, 10.046925, 1.485962], [4.316348, 0.968575, 0.0], [-1.495926, 10.773087, 0.0], [0.032327, 4.988438, 1.485962], [2.935563, 7.232073, 1.485962]]}}], "superlattice": {"thicknesses_A": {"β-Al₁.₅In₀.₂₅Ga₀.₂₅O₃": 10.4, "β-Al₁.₅In₀.₅O₃": 10.7}, "atoms_held": [2, 5, 9, 12, 16, 19, 22, 25, 29, 32, 36, 39, 44, 47, 50, 53, 58, 61, 64, 67, 71, 74, 78, 81, 85, 88, 93, 96, 100, 103, 107, 110, 113, 116, 121, 124, 127, 130, 135, 138], "structure_before_relaxing_A": {"symbols": ["O", "O", "O", "O", "O", "O", "O", "O", "O", "O", "O", "O", "O", "O", "O", "O", "O", "O", "O", "O", "O", "O", "O", "O", "O", "O", "O", "O", "O", "O", "O", "O", "O", "O", "O", "O", "O", "O", "O", "O", "O", "O", "In", "In", "In", "In", "Al", "Al", "Al", "Al", "Al", "Al", "Al", "Al", "Al", "Al", "Al", "Al", "Al", "Al", "Al", "Al", "Al", "Ga", "Ga", "Ga", "Al", "Al", "Al", "Al", "O", "O", "O", "O", "O", "O", "O", "O", "O", "O", "O", "O", "O", "O", "O", "O", "O", "O", "O", "O", "O", "O", "O", "O", "O", "O", "O", "O", "O", "O", "O", "O", "O", "O", "O", "O", "O", "O", "O", "O", "O", "O", "In", "In", "In", "In", "In", "In", "In", "Al", "Al", "Al", "Al", "Al", "Al", "Al", "Al", "Al", "Al", "Al", "Al", "Al", "Al", "Al", "Al", "Al", "Al", "Al", "Al", "Al"], "cell": [[5.809, 0.0, 0.0], [-2.925066, 11.899769, 0.0], [0.0, 0.0, 21.085578]], "positions": [[0.13476, 1.704797, 0.0], [0.13476, 1.704797, 2.971924], [0.13476, 1.704797, 5.943848], [0.13476, 1.704797, 8.915772], [2.718305, 1.854453, 2.971924], [2.718305, 1.854453, 5.943848], [2.718305, 1.854453, 8.915772], [0.120768, 6.057026, 0.0], [0.120768, 6.057026, 2.971924], [0.120768, 6.057026, 5.943848], [0.120768, 6.057026, 8.915772], [2.886098, 6.268058, 2.971924], [2.886098, 6.268058, 5.943848], [2.886098, 6.268058, 8.915772], [0.092887, 9.857814, 0.0], [0.092887, 9.857814, 2.971924], [0.092887, 9.857814, 5.943848], [0.092887, 9.857814, 8.915772], [2.696955, 10.00738, 2.971924], [2.696955, 10.00738, 5.943848], [2.696955, 10.00738, 8.915772], [4.272882, 0.004858, 1.485962], [4.272882, 0.004858, 4.457886], [4.272882, 0.004858, 7.42981], [1.425205, 3.748641, 1.485962], [1.425205, 3.748641, 4.457886], [1.425205, 3.748641, 7.42981], [1.425205, 3.748641, 10.401734], [4.359818, 3.965542, 1.485962], [4.359818, 3.965542, 4.457886], [4.359818, 3.965542, 7.42981], [-1.239926, 7.943781, 1.485962], [-1.239926, 7.943781, 4.457886], [-1.239926, 7.943781, 7.42981], [-1.239926, 7.943781, 10.401734], [1.340936, 8.121024, 1.485962], [1.340936, 8.121024, 4.457886], [1.340936, 8.121024, 7.42981], [-1.448639, 11.724674, 1.485962], [-1.448639, 11.724674, 4.457886], [-1.448639, 11.724674, 7.42981], [-1.448639, 11.724674, 10.401734], [2.936573, 4.087418, 0.0], [2.936573, 4.087418, 2.971924], [2.936573, 4.087418, 5.943848], [2.936573, 4.087418, 8.915772], [-0.048732, 7.940685, 2.971924], [-0.048732, 7.940685, 5.943848], [-0.048732, 7.940685, 8.915772], [1.30665, 1.702441, 1.485962], [1.30665, 1.702441, 4.457886], [1.30665, 1.702441, 7.42981], [1.496488, 10.046925, 1.485962], [1.496488, 10.046925, 4.457886], [1.496488, 10.046925, 7.42981], [1.496488, 10.046925, 10.401734], [4.316348, 0.968575, 0.0], [4.316348, 0.968575, 2.971924], [4.316348, 0.968575, 5.943848], [4.316348, 0.968575, 8.915772], [-1.495926, 10.773087, 2.971924], [-1.495926, 10.773087, 5.943848], [-1.495926, 10.773087, 8.915772], [0.032327, 4.988438, 1.485962], [0.032327, 4.988438, 4.457886], [0.032327, 4.988438, 7.42981], [2.935563, 7.232073, 1.485962], [2.935563, 7.232073, 4.457886], [2.935563, 7.232073, 7.42981], [2.935563, 7.232073, 10.401734], [0.15338, 1.749455, 11.927997], [0.15338, 1.749455, 14.980524], [0.15338, 1.749455, 18.033051], [2.728299, 1.857822, 11.927997], [2.728299, 1.857822, 14.980524], [2.728299, 1.857822, 18.033051], [2.728299, 1.857822, -0.0], [0.085904, 5.69569, 11.927997], [0.085904, 5.69569, 14.980524], [0.085904, 5.69569, 18.033051], [2.79803, 6.204079, 11.927997], [2.79803, 6.204079, 14.980524], [2.79803, 6.204079, 18.033051], [2.79803, 6.204079, -0.0], [0.155635, 10.041948, 11.927997], [0.155635, 10.041948, 14.980524], [0.155635, 10.041948, 18.033051], [2.730554, 10.150314, 11.927997], [2.730554, 10.150314, 14.980524], [2.730554, 10.150314, 18.033051], [2.730554, 10.150314, -0.0], [4.316944, 0.107835, 10.401734], [4.316944, 0.107835, 13.454261], [4.316944, 0.107835, 16.506788], [4.316944, 0.107835, 19.559315], [1.409403, 3.697843, 13.454261], [1.409403, 3.697843, 16.506788], [1.409403, 3.697843, 19.559315], [4.307347, 3.949836, 10.401734], [4.307347, 3.949836, 13.454261], [4.307347, 3.949836, 16.506788], [4.307347, 3.949836, 19.559315], [-1.423413, 7.949934, 13.454261], [-1.423413, 7.949934, 16.506788], [-1.423413, 7.949934, 19.559315], [1.474531, 8.201926, 10.401734], [1.474531, 8.201926, 13.454261], [1.474531, 8.201926, 16.506788], [1.474531, 8.201926, 19.559315], [-1.433009, 11.791934, 13.454261], [-1.433009, 11.791934, 16.506788], [-1.433009, 11.791934, 19.559315], [2.915668, 4.030594, 11.927997], [2.915668, 4.030594, 14.980524], [2.915668, 4.030594, 18.033051], [-0.031733, 7.869175, 11.927997], [-0.031733, 7.869175, 14.980524], [-0.031733, 7.869175, 18.033051], [-0.031733, 7.869175, -0.0], [1.305074, 1.728429, 10.401734], [1.305074, 1.728429, 13.454261], [1.305074, 1.728429, 16.506788], [1.305074, 1.728429, 19.559315], [1.57886, 10.17134, 13.454261], [1.57886, 10.17134, 16.506788], [1.57886, 10.17134, 19.559315], [4.338338, 1.009316, 11.927997], [4.338338, 1.009316, 14.980524], [4.338338, 1.009316, 18.033051], [-1.454404, 10.890453, 11.927997], [-1.454404, 10.890453, 14.980524], [-1.454404, 10.890453, 18.033051], [-1.454404, 10.890453, -0.0], [0.005141, 4.781101, 10.401734], [0.005141, 4.781101, 13.454261], [0.005141, 4.781101, 16.506788], [0.005141, 4.781101, 19.559315], [2.878793, 7.118669, 13.454261], [2.878793, 7.118669, 16.506788], [2.878793, 7.118669, 19.559315]]}, "structure_after_relaxing_A": {"symbols": ["O", "O", "O", "O", "O", "O", "O", "O", "O", "O", "O", "O", "O", "O", "O", "O", "O", "O", "O", "O", "O", "O", "O", "O", "O", "O", "O", "O", "O", "O", "O", "O", "O", "O", "O", "O", "O", "O", "O", "O", "O", "O", "In", "In", "In", "In", "Al", "Al", "Al", "Al", "Al", "Al", "Al", "Al", "Al", "Al", "Al", "Al", "Al", "Al", "Al", "Al", "Al", "Ga", "Ga", "Ga", "Al", "Al", "Al", "Al", "O", "O", "O", "O", "O", "O", "O", "O", "O", "O", "O", "O", "O", "O", "O", "O", "O", "O", "O", "O", "O", "O", "O", "O", "O", "O", "O", "O", "O", "O", "O", "O", "O", "O", "O", "O", "O", "O", "O", "O", "O", "O", "In", "In", "In", "In", "In", "In", "In", "Al", "Al", "Al", "Al", "Al", "Al", "Al", "Al", "Al", "Al", "Al", "Al", "Al", "Al", "Al", "Al", "Al", "Al", "Al", "Al", "Al"], "cell": [[5.809, 0.0, 0.0], [-2.925066, 11.899769, 0.0], [0.0, 0.0, 21.085578]], "positions": [[0.148871, 1.729118, -0.029569], [0.137095, 1.723448, 2.975054], [0.13476, 1.704797, 5.943848], [0.142758, 1.727852, 8.92306], [2.718878, 1.847302, 2.986297], [2.718305, 1.854453, 5.943848], [2.727375, 1.863608, 8.923552], [0.116558, 5.770432, -0.145325], [0.106948, 6.026225, 2.926848], [0.120768, 6.057026, 5.943848], [0.111639, 5.991543, 9.036236], [2.84975, 6.211206, 3.013026], [2.886098, 6.268058, 5.943848], [2.848181, 6.217926, 8.881689], [0.14923, 10.030202, -0.019183], [0.098253, 9.878746, 2.983404], [0.092887, 9.857814, 5.943848], [0.094148, 9.879326, 8.901157], [2.696668, 10.056559, 2.977699], [2.696955, 10.00738, 5.943848], [2.697059, 10.070535, 8.918788], [4.29551, 0.056836, 1.477466], [4.272882, 0.004858, 4.457886], [4.274012, 0.02185, 7.435777], [1.438544, 3.703892, 1.476536], [1.425205, 3.748641, 4.457886], [1.426844, 3.754019, 7.432341], [1.402845, 3.747382, 10.416483], [4.325807, 3.915093, 1.462529], [4.359818, 3.965542, 4.457886], [4.365607, 3.982601, 7.431374], [-1.338903, 7.958602, 1.685771], [-1.239926, 7.943781, 4.457886], [-1.231354, 7.911848, 7.409261], [-1.333976, 7.961071, 10.213217], [1.395852, 8.154608, 1.608223], [1.340936, 8.121024, 4.457886], [1.34059, 8.114547, 7.43236], [-1.443339, 11.757552, 1.486389], [-1.448639, 11.724674, 4.457886], [-1.44488, 11.736921, 7.426963], [-1.439269, 11.763861, 10.415415], [2.917291, 4.057606, -0.038152], [2.93637, 4.053202, 2.974666], [2.936573, 4.087418, 5.943848], [2.943652, 4.060609, 8.925479], [-0.04118, 7.953707, 3.032205], [-0.048732, 7.940685, 5.943848], [-0.038752, 7.943241, 8.861956], [1.304844, 1.711522, 1.478848], [1.30665, 1.702441, 4.457886], [1.305457, 1.710886, 7.42538], [1.536143, 10.112852, 1.478755], [1.496488, 10.046925, 4.457886], [1.496747, 10.068039, 7.443643], [1.539459, 10.111917, 10.429054], [4.329167, 0.997547, -0.026641], [4.323758, 0.980971, 2.979699], [4.316348, 0.968575, 5.943848], [4.328701, 0.98624, 8.922588], [-1.48686, 10.789236, 2.965387], [-1.495926, 10.773087, 5.943848], [-1.484529, 10.803284, 8.928041], [0.020767, 4.892908, 1.469534], [0.032327, 4.988438, 4.457886], [0.039944, 5.007759, 7.466849], [2.904569, 7.182994, 1.546176], [2.935563, 7.232073, 4.457886], [2.936488, 7.216385, 7.424968], [2.908347, 7.184351, 10.355507], [0.149375, 1.7367, 11.932719], [0.15338, 1.749455, 14.980524], [0.151083, 1.75121, 18.026056], [2.728996, 1.869796, 11.917819], [2.728299, 1.857822, 14.980524], [2.726454, 1.85444, 18.026425], [2.722908, 1.853423, -0.031116], [0.11464, 5.72787, 11.988807], [0.085904, 5.69569, 14.980524], [0.088314, 5.707031, 18.002706], [2.848342, 6.267618, 11.891919], [2.79803, 6.204079, 14.980524], [2.807017, 6.211922, 18.044044], [2.8567, 6.256515, 0.020415], [0.148501, 10.022828, 11.927611], [0.155635, 10.041948, 14.980524], [0.159736, 10.039681, 18.018694], [2.728053, 10.094086, 11.930958], [2.730554, 10.150314, 14.980524], [2.732405, 10.138248, 18.019704], [2.726382, 10.08883, -0.020249], [4.296952, 0.057863, 10.425934], [4.314171, 0.09523, 13.456181], [4.316944, 0.107835, 16.506788], [4.317186, 0.087804, 19.541615], [1.413646, 3.696336, 13.453293], [1.409403, 3.697843, 16.506788], [1.409699, 3.694674, 19.537242], [4.351497, 4.009899, 10.431326], [4.305446, 3.949627, 13.45499], [4.307347, 3.949836, 16.506788], [4.31316, 3.938575, 19.533681], [-1.419377, 7.969743, 13.438829], [-1.423413, 7.949934, 16.506788], [-1.437676, 8.005081, 19.565358], [1.399275, 8.162128, 10.293012], [1.458298, 8.196676, 13.442832], [1.474531, 8.201926, 16.506788], [1.455699, 8.201331, 19.561473], [-1.436056, 11.788249, 13.451664], [-1.433009, 11.791934, 16.506788], [-1.439498, 11.778592, 19.540252], [2.920089, 4.068504, 11.927868], [2.915668, 4.030594, 14.980524], [2.912961, 4.03419, 18.020554], [-0.059429, 7.860885, 11.869941], [-0.031733, 7.869175, 14.980524], [-0.039046, 7.868406, 18.042327], [-0.067548, 7.882639, 0.037201], [1.309887, 1.724969, 10.422183], [1.304864, 1.729974, 13.453543], [1.305074, 1.728429, 16.506788], [1.311146, 1.720225, 19.544556], [1.568961, 10.150301, 13.464421], [1.57886, 10.17134, 16.506788], [1.572807, 10.149422, 19.534622], [4.330858, 0.998694, 11.933803], [4.338338, 1.009316, 14.980524], [4.337547, 1.00878, 18.027801], [-1.46715, 10.867673, 11.940038], [-1.454404, 10.890453, 14.980524], [-1.453768, 10.87593, 18.019366], [-1.47107, 10.864077, -0.035407], [0.029874, 4.885662, 10.436254], [0.006357, 4.776821, 13.471552], [0.005141, 4.781101, 16.506788], [0.006987, 4.77251, 19.501094], [2.878903, 7.136686, 13.447842], [2.878793, 7.118669, 16.506788], [2.876095, 7.145587, 19.563969]]}}, "run_times": ["r²SCAN relaxation of a strained layer in the DFT code (20 atoms): 20 s on 16 vCPUs (AMD EPYC).", "r²SCAN bands and permittivity of a strained layer in the DFT code (20 atoms): 238 s on 16 vCPUs (AMD EPYC).", "r²SCAN, HSE06, dielectric-dependent hybrid and spin–orbit levels of a strained layer in the DFT code (20 atoms): 62 s on 16 vCPUs (AMD EPYC).", "r²SCAN relaxation of a strained layer in the DFT code (20 atoms): 49 s on 16 vCPUs (Intel Xeon).", "r²SCAN bands and permittivity of a strained layer in the DFT code (20 atoms): 80 s on 16 vCPUs (AMD EPYC).", "r²SCAN, HSE06, dielectric-dependent hybrid and spin–orbit levels of a strained layer in the DFT code (20 atoms): 96 s on 16 vCPUs (Intel Xeon).", "r²SCAN relaxation of the superlattice (140 atoms): 118 s on 16 vCPUs (AMD EPYC)."]}